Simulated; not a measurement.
{"formula": "Na3PaSn2Te6", "space_group": "C2/m", "property": "band gap", "method": {"name": "HSE06, without phonons or spin–orbit coupling, but for the values that name the coupling", "program": "dft", "known_error": "In our three tests on gaps that end in an empty f level, HSE06 without spin–orbit coupling lay 0 to 1.1 eV above the measured optical gap."}, "notes": ["The change that spin–orbit coupling makes to the gap is from HSE06 made self-consistent with it.", "Coordinates of k are in the reciprocal axes of the conventional cell.", "The remaining notes are on the crystal's structure and ground state.", "Few compounds of Pa have been made, so a missing competing phase is likelier than usual."], "values": {"band_gap_eV": 1.39, "gap_type": "indirect", "valence_top_at": "zone-boundary point k = (0, 1, 0)", "conduction_bottom_at": "zone-boundary point k = (0, 1, 0.5)", "least_direct_gap_eV": 1.48, "least_direct_gap_at": "zone-boundary point k = (0.5, 0.5, 0)", "band_gap_with_spin_orbit_eV": 1.24, "least_direct_gap_with_spin_orbit_eV": 1.3}, "structure": {"cell": {"a": 7.821, "b": 13.558, "c": 7.687, "beta": 109.9}, "sites": [["Na", "2a", 0, 0, 0], ["Na", "4g", 0, 0.3266, 0], ["Pa", "2d", 0, 0.5, 0.5], ["Sn", "4h", 0, 0.1652, 0.5], ["Te", "4i", 0.2594, 0, 0.7343], ["Te", "8j", 0.2376, 0.3402, 0.7341]], "relaxed_in": "r²SCAN+rVV10", "starting_structure": "a calculated one from the Alexandria database"}, "ground_state": {"method": "r²SCAN+rVV10", "program": "dft", "energy_above_hull_meV_per_atom": 0, "band_gap_eV": 0.82, "band_gap_with_spin_orbit_eV": 0.64, "magnetic_order": "none"}, "notes_on_the_results": {"notes": ["The coupling changes the ground state's gap by at most a third, and on average narrows its direct gaps by under a third of the least one, so the bands are taken not to be inverted by it."]}, "run_times": {"this_property": ["HSE06 single point with band energies, 3 runs (12 atoms): from 43 s (12 k-points, bands at 4 k-points) to 2.9 min (3×3×3 k-mesh, bands at 6 k-points) on 16 vCPUs, summing to 5.5 min.", "HSE06+SOC single point with band energies (12 atoms, 3×3×3 k-mesh, bands at 4 k-points): 15 min on 32 vCPUs (Intel Xeon).", "Together these used 9.4 vCPU-hours."]}}